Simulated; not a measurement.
{"formula": "Pt5InAs", "space_group": "P4/mmm", "property": "electron–phonon coupling and superconductivity", "method": {"name": "An attempt at harmonic phonons and their coupling to the electrons by linear response in r²SCAN, without spin–orbit coupling, and then at the isotropic Eliashberg equations, with an assumed μ* of 0.13, the conventional value (arXiv:cond-mat/9604124), which we take at the phonons' root mean square energy", "program": "dft", "known_error": "In our tests on 39 superconductors it gave 0.3 to 5.5 times the measured transition temperature, and typically 1.3 times, on 20 its λ was typically 1.5 times the value inferred from experiment, and a few metals that hardly superconduct, or don't, got transitions of up to 12 K. Those runs had passed the checks that this one failed."}, "notes": ["The DFT code relaxed the crystal again in r²SCAN, where its volume is the same. Linear response gave its harmonic phonons and their coupling to the electrons, on a mesh that stands for a supercell 12 Å wide. The electrons' smearing of 0.4 eV, with which the phonons were calculated, can hide a weak charge-density wave. For the sums over the Fermi surface, the phonons and their coupling were interpolated onto a much denser mesh.", "Spin–orbit coupling is left out, which may matter with Pt."], "caution": "Some of these results are doubtful; see the notes after them.", "structure": {"cell": {"a": 4.021, "c": 7.105}, "sites": [["Pt", "1a", 0, 0, 0], ["Pt", "4i", 0, 0.5, 0.2858], ["In", "1c", 0.5, 0.5, 0], ["As", "1b", 0, 0, 0.5]], "relaxed_in": "r²SCAN", "starting_structure": "a calculated one from the Materials Project"}, "values": {"electron_phonon_coupling_lambda": null, "superconducting_temperature_K": null}, "ground_state": {"method": "r²SCAN", "program": "dft", "energy_above_hull_meV_per_atom": 0, "magnetic_order": "none"}, "notes_on_the_results": {"notes": ["No value is given. Its Fermi surface has features that are too fine for the mesh. There were 2 runs, in which the phonons' mesh, the k-points and the Fermi surface's mesh stood for supercells of the following widths. At 12, 36 and 97 Å, the Fermi surface wasn't well resolved, and λ was 0.11. At 12, 36 and 145 Å, the same happened. No larger mesh was tried, by our limits on a calculation's memory and time.", "The run's numbers follow all the same. They may be far off.", "Coupling: λ = 0.11, with 0.12 states per eV per atom at r²SCAN's Fermi level. The density of states is averaged over much less than 0.1 eV, and a mean over that range differs from it. The phonons that couple have a logarithmic mean of 10.8 meV and a root mean square of 13.1 meV, so λ⟨ω²⟩ = 18 meV². That product goes inversely as the mass of the atoms that move, so it weighs light atoms most, and compares the strength of scattering only between crystals of like masses. The highest phonon is 29.5 meV.", "Phonons under 10.6 meV give half of λ. By wavevector, the 35% of the zone that couples most strongly gives half. The three lowest of the 21 branches give 25%. By the atoms that move, Pt gives 0.09, In gives 0.01 and As gives 0.01.", "Transition: the isotropic Eliashberg equations give none down to 0.1 K with an assumed repulsion of μ* = 0.13, or even 0.10.", "The coupling makes the electrons 1 + λ = 1.11 times as heavy, and with that their heat capacity over the temperature is γ = 2.19 mJ/(mol K²) per formula unit. The bands alone give a plasma energy of E = 3.0 eV and a Fermi speed of v = 0.69 × 10⁶ m/s, in the mean over directions. With no isotropic transition, no gap, penetration depth or coherence length is given.", "With an eighth of the points on the mesh for the Fermi surface, λ comes out within 1%. The density of states on the mesh for the Fermi surface is 12% below the converged one, so λ is probably about as much too low. The figure that is given for the states at the Fermi level is the converged one, and not the mesh's. These numbers are from the run at 12, 36 and 145 Å. At q = (0.5, 0, 0), q = (0.5, 0, 0.5), q = (0.5, 0.5, 0) and q = (0.5, 0.5, 0.5) in the reciprocal axes of the cell that is given, where a distortion would double the primitive cell, the phonons are merely interpolated, so an instability there could be missed."]}, "run_times": {"this_property": ["r²SCAN single point, 2 runs (7 atoms): 7 s (72 k-points) and 12 s (720 k-points) on 4 vCPUs (AMD EPYC).", "r²SCAN relaxation (7 atoms, 384 k-points, 2 steps): 11 s on 4 vCPUs (AMD EPYC).", "r²SCAN DFPT electron–phonon coupling with its ground state, Boltzmann resistivity and Eliashberg equations, 2 runs (7 atoms, 486 k-points, 18-point q-mesh): 39 min (9,216-point fine k- and q-mesh) and 41 min (31,104-point fine k- and q-mesh) on 60 vCPUs (Intel Xeon).", "Together these used 80 vCPU-hours."]}}